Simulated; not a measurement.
{"formula": "MgRuPt6", "space_group": "C2/m", "property": "band gap", "method": {"name": "HSE06, without phonons or spin–orbit coupling", "program": "dft", "known_error": "In our tests HSE06 closed several narrow gaps, of up to 0.3 eV, and an optical one of 0.75 eV. A zero can also be false where the real crystal has a lower symmetry."}, "notes": ["The remaining notes are on the crystal's structure and ground state.", "The magnetic orders were compared without spin–orbit coupling, which is strong on Ru, and can change which is lowest.", "r²SCAN can give a metal moments that are too large, or that the real one lacks, and can choose the wrong order."], "caution": "The crystal's structure or ground state is in some doubt; see the notes after the results.", "values": {"band_gap_eV": 0.0}, "structure": {"cell": {"a": 8.801, "b": 3.928, "c": 7.858, "beta": 116.72}, "sites": [["Mg", "2a", 0, 0, 0], ["Ru", "2c", 0, 0, 0.5], ["Pt", "4i", 0.2507, 0, 0.3758], ["Pt", "4i", 0.248, 0, 0.8735], ["Pt", "4i", 0.499, 0, 0.2504]], "relaxed_in": "r²SCAN", "starting_structure": "a calculated one from the Alexandria database"}, "ground_state": {"method": "r²SCAN", "program": "dft", "energy_above_hull_meV_per_atom": 84, "band_gap_eV": 0.0, "band_gap_with_spin_orbit_eV": 0.0, "magnetic_order": "ferromagnetic", "kind_of_order_is_decided_in_this_method": false}, "notes_on_the_results": {"notes": ["Neither spin has a gap at the Fermi level in HSE06.", "The remaining notes are on the crystal's structure and ground state.", "The magnetic order is undecided, since the lowest states are too close to rank with confidence."]}, "run_times": {"this_property": ["HSE06 single point with band energies (8 atoms, 144 k-points, bands at 13 k-points, spin-polarised): 94 s on 16 vCPUs (Intel Xeon).", "HSE06 single point (8 atoms, 144 k-points, spin-polarised): 47 s on 16 vCPUs (Intel Xeon).", "Together these used 38 vCPU-minutes."]}}